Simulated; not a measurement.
{"title": "A matched pair for the selective deposition of Mo: MoCl₅, with triazole as the inhibitor, on TiN(100) and on Al₂O₃", "precursor": "MoCl₅ [molybdenum pentachloride]", "inhibitor": "triazole [1,2,4-triazole]", "co-reactant": "H₂ [hydrogen]", "series": ["Selective deposition: MoCl₅ [molybdenum pentachloride], after each inhibitor, on two surfaces. The first is bare TiN(100), and the second is amorphous Al₂O₃ with 7.2 OH per nm²"], "method": "Plane-wave PAW DFT, on periodic slabs. Learned potentials quenched any glass and proposed the poses and paths, and r²SCAN+rVV10 refined the lowest, so it gives the structures, bond lengths and charges. The other functionals' energies are single points on those structures, with hybrids only where the slab has a gap. A lower pose or path may exist, and only a few sorts of first reaction were searched. On a layer those were up to three sorts at what is left of the surface, and one attack on the inhibitor.", "known_errors": "Such calculations failed our test of whether they predict a measured selectivity. A kinetic rule, which we fixed beforehand, turned their energies into a call of growth on one surface, on the other, or with no selectivity. It was right for 22 of 50 published cases (44%), where always saying “no selectivity” is right for 25. Of the 25 selective cases it got 6 and had 3 backwards, and it called 9 of the other 25 selective. Where all the functionals agreed it was right for 19 of 38. On 24 further cases it got 11, as does that same guess. This tests the slabs, the energies and that rule together, and says nothing of any one energy's accuracy. The simpler comparisons of rates that are given here weren't tested themselves, and neither they nor the methods' agreement should be read as a forecast of whether or where a film grows. Each surface is one small, ideal patch, which is taken to stay as it is. A rate is that of the most reactive site that was found, however scarce, so a face with few such sites can seem as reactive as one with many. Steps, grain boundaries, dirt, later reactions, the precursor's decomposition in the gas and the growth of nuclei are left out, so a ratio of first steps' rates isn't a film's selectivity. This method's transition states missed our check against measurements: r²SCAN+rVV10 put 18 of 19, mostly of small molecules on silicon and metals, lower against the gas than experiments do, and was off by 0.38 eV on average (76% of their mean size, or 3.7 decades in a rate at 250 °C), and rev-vdW-DF2 by 0.30 eV (59%). A second check judged r²SCAN+rVV10's mean errors by pass marks that we fixed beforehand. Its measurements are mostly of small molecules, and its desorptions mostly of weakly bound ones, near 200 K. The 55 free-energy barriers to desorption from metals were 22% off, mostly too high, which passes, but is no better than guessing one value for all (rev-vdW-DF2 was 30% off, mostly too low, and misses). Without Au and Ag r²SCAN+rVV10's error is 32%, which would miss. The 31 on bare oxides and graphite were 18% off, which passes (rev-vdW-DF2 was 29% off, and misses). The 20 prefactors of desorption were 1.5 decades off, mostly too high, which only just passes, but is no better than guessing one value for all. The 16 free-energy barriers to a first reaction on metals were 26% off, mostly too low, which misses (rev-vdW-DF2 was 26% off, mostly too low, and misses). The 14 free-energy barriers to a layer's decomposition on metals were 51% off, mostly too high, which misses, and is no better than guessing one value for all (rev-vdW-DF2 was 50% off, and misses). The worst was four times too high, in a perfect layer that left its fragments no free site, and 3 more layers gave no value. The 10 chances that a precursor reacts at a collision were 4.2 decades off, too high in 8, which misses, and is no better than guessing one value for all (rev-vdW-DF2 was 4.0 decades off, too high in 8, and misses). About half of those references are our estimates from the dose that saturates a face, whereas the calculation is for its best site. The 12 chances that H₂ or CH₄ reacts at a collision with a metal were 1.6 decades off, too high in 12, which passes (rev-vdW-DF2 was 1.0 decades off, too high in 10, and passes). The 43 full layers' densities were 27% off, which misses. On metals the outcome was right for 42 of 43 molecules that react on heating, and 18 of 27 that leave whole, which misses. Another 5 of its slowest cases hadn't ended. No rate was checked for a precursor of Mo, Ru or Hf, on a native oxide, or for any precursor on a layer. The Al₂O₃ slab isn't in its lowest form. The values here count from the slab as it was prepared, unless they say otherwise.", "definitions": "Energies are electronic ones, in eV, with no zero-point term. A binding energy, a top and a reaction energy count from the surface and the molecule apart, and are negative where they lie lower. A reaction's top is its highest saddle, or what stands in for one, and its products may lie higher still. Its barrier is that top above the whole molecule's bound state, as it's given. No barrier was searched between that state and the gas or a path's start, so the desorption barrier is taken as the binding's size. A reaction's values are those of the site where its path was followed, and its product may lie lower at another. A table of the fastest reaction's rates takes each method's own fastest at each temperature. But on a layer each reaction's way in from the gas was followed too, and gives the top where it's the harder step. A layer's loss counts from the intact layer, with any co-reactant apart. It's that of one of the better-held molecules, so a weaker one may go sooner, and the last ones later. A method that has no value for it is given r²SCAN+rVV10's in the fates. Those and the uptakes are a freshly dosed layer's, before any co-reactant. A star marks what is bound to the surface, and ·H a molecule or ligand that has taken up a hydrogen.", "rates": {"about": "Rates are by transition-state theory, from each named method's energies on r²SCAN+rVV10's structures, with a value for each temperature. The spread is the range of the methods' logarithms. rev-vdW-DF2 and optB88-vdW are close kin, so their agreement shows little. Gases are ideal, with their translation, rigid rotation, symmetry number and spin. Calculated vibrations are r²SCAN+rVV10's harmonic ones, of the whole molecule and of the surface's light atoms that it engages. A small imaginary one counts as real, and any under 50 cm⁻¹ is raised to that. Vibrations from the clean face are r²SCAN+rVV10's harmonic ones for the same sort of state without the inhibitor, so they leave out any entropy that crowding takes. Estimated vibrations come from a rule of ours, which turns a gas's rigid motions into soft vibrations and is fitted to calculated ones, so their prefactors are only typical ones. On 919 calculated states, most of them outside that fit, it misses the free energy's thermal part by 12% on average (about 13-fold in a rate at 280 °C), and by far more with bulky ligands, so it's shifted to match a like calculated state where there is one. Every site is taken to cover 0.2 nm², to match the calculated one, to ignore its neighbours and to trap each molecule that strikes it while it's empty. Desorption follows from that by detailed balance. “At once” marks a constant over kT/h, about 10¹³ s⁻¹, where this theory fails and no spread is given. A reaction's rate is how fast an unreacted site is converted for good, if that were its only reaction. A product can fall back until its by-product leaves, or until a further step uses it up, which is assumed to take a second. Only the time that a site spends unreacted is counted, so a rate can exceed that step's. A reaction with no barrier, whose product lies below the bound molecule, is taken straight from the gas, with no wait as that molecule, so its rate is an upper limit. A layer's group that leaves as a molecule counts as lost only once it's in the gas. An H atom that splits off an arriving molecule on a metal is assumed not to return. The rate includes the wait for a molecule, so it can't exceed the collisions, and methods that all reach that limit may still differ on the barrier. Tunnelling, other conformers and a weakly bound molecule's free gliding are left out, so the spread isn't the whole error. These are single steps on an ideal face, and not rates of growth.", "celsius": [250, 400, 550], "pressures_Pa": {"precursor": 10, "inhibitor": 100, "co-reactant": 100}}, "surfaces": {"TiN(100)": {"is": "bare TiN(100)", "work_function_eV": {"r²SCAN+rVV10": 2.79}}, "Al₂O₃": {"is": "amorphous Al₂O₃ with 7.2 OH per nm²", "note": "This is one patch of 1.1 nm² of one glass, whose sites differ from each other and from other patches'.", "its_form_here": "These are the values of another form of the surface, 0.15 eV below the prepared one in r²SCAN+rVV10, to which it relaxed once a molecule was taken off.", "slab's_band_edges_from_the_vacuum_eV": {"r²SCAN+rVV10": {"highest_filled": -6.02, "lowest_empty": -1.62}, "HSE06-D3(BJ)": {"highest_filled": -6.81, "lowest_empty": -1.44}}}}, "precursor_on_the_clean_surfaces": {"TiN(100)": {"cell": "1.16 nm², 104 atoms before the gas, 3×3 k-points and 510 eV", "whole_molecule": {"held_by": "4 bonds between its Cl and the face's Ti and 1 bond between its Mo and the face's N", "shortest_distances_Å": {"its Cl to the face's Ti": 2.42, "its Mo to the face's N": 2.23}, "its_most_stretched_bond": "Mo–Cl, by 10%", "bader_charge_of_the_bound_molecule_e": -1.43, "binding_energy_eV": {"r²SCAN+rVV10": -6.57, "rev-vdW-DF2": -5.69, "optB88-vdW": -5.89, "spread": "0.88 eV (13%)"}, "vibrations": "calculated", "desorption": {"log10_prefactor_per_second_at_400_C": 18.9, "log10_rate_constant_per_second": {"r²SCAN+rVV10": [-43.1, -29.3, -20.5], "rev-vdW-DF2": [-34.6, -22.7, -15.1], "optB88-vdW": [-36.6, -24.2, -16.4], "spread": [8.5, 6.6, 5.4]}}}, "fastest_reaction_by_r²SCAN+rVV10_at_400_C": {"equation": "MoCl₅ → MoCl₄* + Cl*", "doubts": ["Some of these results are doubtful; see the notes after them."], "sort": "scission of its Mo–Cl bond", "lengths_at_its_top_Å": {"Mo–Cl, parting": 3.46}, "bader_charge_of_the_gas's_atoms_at_its_end_e": -1.78, "reaction_energy_eV": {"r²SCAN+rVV10": -6.79, "rev-vdW-DF2": -5.97, "optB88-vdW": -6.19, "spread": "0.82 eV (12%)"}, "vibrations": "calculated", "log10_prefactor_per_second_at_400_C": 12.8, "notes_on_the_results": {"doubts": ["By r²SCAN+rVV10 at 400 °C its product mostly falls back, so its rate rests on the assumed further step, and would be higher if that is quicker."]}}}}, "inhibitor_on_the_clean_surfaces": {"TiN(100)": {"cell": "1.16 nm², 104 atoms before the gas, 3×3 k-points and 510 eV", "whole_molecule": {"held_by": "1 bond between its N and the face's Ti and 1 hydrogen bond between its H and the face's N", "shortest_distances_Å": {"its N to the face's Ti": 2.24, "its H to the face's N": 2.14}, "bader_charge_of_the_bound_molecule_e": -0.03, "binding_energy_eV": {"r²SCAN+rVV10": -1.15, "rev-vdW-DF2": -1.03, "optB88-vdW": -1.11, "spread": "0.12 eV (10%)"}, "vibrations": "calculated", "desorption": {"log10_prefactor_per_second_at_400_C": 16.6, "log10_rate_constant_per_second": {"r²SCAN+rVV10": [6.8, 9.0, 10.4], "rev-vdW-DF2": [7.9, 9.9, 11.1], "optB88-vdW": [7.2, 9.3, 10.6], "spread": [1.1, 0.9, 0.7]}}}, "fastest_reaction_by_r²SCAN+rVV10_at_400_C": {"equation": "triazole → C₂H₂N₃* + H*, by N–H scission, with the H going to the face's N", "doubts": ["Some of these results are doubtful; see the notes after them."], "sort": "scission of its N–H bond at the face's N", "lengths_at_its_top_Å": {"N–H, parting": 1.29, "H–N, forming": 1.3}, "bader_charge_of_the_gas's_atoms_at_its_end_e": -0.37, "reaction_energy_eV": {"r²SCAN+rVV10": -1.38, "rev-vdW-DF2": -1.15, "optB88-vdW": -1.25, "spread": "0.23 eV (17%)"}, "vibrations": "calculated", "log10_prefactor_per_second_at_400_C": 12.9, "notes_on_the_results": {"doubts": ["By r²SCAN+rVV10 at 400 °C its H could return within a second, so its rate holds only if that H is carried off.", "Its reaction energy is that of a lower form of the product, to which no way was calculated."]}}, "other_reactions": [{"equation": "triazole → C₂H₂N₃* + H*, by N–H scission, on the face's metal atoms", "r²SCAN+rVV10": {"reaction_energy_eV": -1.84}}, {"equation": "triazole → C₂H₃N₃*, with its ring open", "r²SCAN+rVV10": {"reaction_energy_eV": -2.09}}]}, "Al₂O₃": {"doubts": ["Some of these results are doubtful; see the notes after them."], "whole_molecule": {"held_by": "1 bond between its N and the face's Al and 1 hydrogen bond between its H and the face's O", "shortest_distances_Å": {"its N to the face's Al": 2.02, "its H to the face's O": 1.79}, "its_most_stretched_bond": "N–H, by 4%", "bader_charge_of_the_bound_molecule_e": -0.02, "binding_energy_eV": {"r²SCAN+rVV10": -1.59, "rev-vdW-DF2": -1.46, "optB88-vdW": -1.56, "HSE06-D3(BJ)": -1.58, "ωB97M-V": -1.58, "spread": "0.13 eV (8%)"}, "vibrations": "calculated", "desorption": {"log10_prefactor_per_second_at_400_C": 17.7, "log10_rate_constant_per_second": {"r²SCAN+rVV10": [3.7, 6.8, 8.8], "rev-vdW-DF2": [5.0, 7.8, 9.6], "optB88-vdW": [4.0, 7.0, 9.0], "HSE06-D3(BJ)": [3.8, 6.9, 8.9], "ωB97M-V": [3.8, 6.9, 8.9], "spread": [1.3, 1.0, 0.8]}}}, "fastest_reaction_by_r²SCAN+rVV10_at_400_C": {"equation": "OH* + triazole → C₂H₂N₃* + H₂O", "sort": "condensation of its N–H with the face's O–H group", "lengths_at_its_top_Å": {"N–H, parting": 1.79, "H–O, forming": 1.0, "Al–N, forming": 2.73}, "desorption_barrier_of_the_by_product_eV": {"r²SCAN+rVV10": 0.72, "rev-vdW-DF2": 0.67, "optB88-vdW": 0.71, "HSE06-D3(BJ)": 0.57, "ωB97M-V": 0.68, "spread": "0.15 eV (21%)"}, "vibrations": "calculated", "log10_prefactor_per_second_at_400_C": 12.1, "notes_on_the_results": {"doubts": ["A path with a saddle 0.20 eV lower was passed over, for its poorer product or its other stages."]}}, "other_reactions": [{"equation": "triazole → C₂H₂N₃* + H*, by N–H scission", "r²SCAN+rVV10": {"reaction_energy_eV": -1.04}, "notes_on_the_results": {"doubts": ["At 400 °C its product mostly falls back."]}}], "notes_on_the_results": {"doubts": ["One of the face's protons moved to, or well towards, another atom under the bound molecule. The binding includes that, and no barrier to it was searched for."]}}}, "inhibitor_layers": {"TiN(100)": {"form": "a layer of C₂H₂N₃ from triazole, held by N–Ti bonds (triazole → C₂H₂N₃* + ½ H₂)", "molecules_in_the_cell": 10, "molecules_per_nm2": 5.6, "height_Å": 4.1, "bonds_to_the_face": {"N–Ti": {"for_each_molecule": 2.0, "mean_Å": 2.17}}, "share_of_the_face_hidden_from_above": 0.94, "widest_opening_from_above_Å": 1.1, "widest_opening_with_one_missing_Å": 1.8, "energy_of_adding_the_first_eV": {"r²SCAN+rVV10": -2.02, "rev-vdW-DF2": -1.78, "optB88-vdW": -1.92, "spread": "0.24 eV (12%)"}, "loss_by_H₂": {"equation": "C₂H₂N₃* + H₂ → triazole + H*", "doubts": ["Some of these results are doubtful; see the notes after them."], "note": "In r²SCAN+rVV10 its top is crossed far faster than this, and the rate is set by the escape of what leaves.", "reaction_energy_with_the_by_product_adsorbed_eV": {"r²SCAN+rVV10": 0.7, "rev-vdW-DF2": 0.77, "optB88-vdW": 0.8, "spread": "0.10 eV (14%)"}, "reaction_energy_with_the_by_product_in_the_gas_eV": {"r²SCAN+rVV10": 2.0, "rev-vdW-DF2": 1.84, "optB88-vdW": 2.01, "spread": "0.17 eV (8%)"}, "vibrations": "calculated", "log10_rate_per_molecule_per_second": {"r²SCAN+rVV10": [-10.7, -6.4, -3.7], "rev-vdW-DF2": [-9.1, -5.3, -3.1], "optB88-vdW": [-10.8, -6.5, -3.8], "spread": [1.7, 1.2, 0.7]}, "notes_on_the_results": {"doubts": ["The layer is crowded, in that its weakest molecule gains 0.5 eV less than a lone one in r²SCAN+rVV10. Any one molecule's loss can relieve that, so a fast loss may only thin the layer."]}}}, "Al₂O₃": {"form": "a layer of C₂H₂N₃ from triazole, held by N–Al bonds, in place of some of the face's OH (triazole + OH* → C₂H₂N₃* + H₂O)", "doubts": ["Some of these results are doubtful; see the notes after them."], "molecules_in_the_cell": 3, "molecules_per_nm2": 2.7, "height_Å": 2.0, "bonds_to_the_face": {"N–Al": {"for_each_molecule": 1.3, "mean_Å": 1.97}}, "hydrogen_bonds": {"its N–H to the face's O": {"for_each_molecule": 0.3, "mean_Å": 1.56}, "the face's O–H to its N": {"for_each_molecule": 0.3, "mean_Å": 1.71}}, "share_of_the_face_hidden_from_above": 0.54, "widest_opening_from_above_Å": 5.4, "widest_opening_with_one_missing_Å": 6.7, "face's_protons_left_in_the_cell": {"O–H": 4}, "energy_of_adding_the_first_eV": {"r²SCAN+rVV10": -0.58, "rev-vdW-DF2": -0.54, "optB88-vdW": -0.6, "HSE06-D3(BJ)": -0.68, "ωB97M-V": -0.63, "spread": "0.14 eV (24%)"}, "loss_by_heat": {"equation": "triazole* → triazole", "doubts": ["Some of these results are doubtful; see the notes after them."], "note": "In r²SCAN+rVV10 its top is crossed far faster than this, and the rate is set by the escape of what leaves.", "reaction_energy_with_the_by_product_adsorbed_eV": {"r²SCAN+rVV10": 0.49, "rev-vdW-DF2": 0.66, "optB88-vdW": 0.64, "HSE06-D3(BJ)": 0.46, "ωB97M-V": 0.51, "spread": "0.20 eV (41%)"}, "reaction_energy_with_the_by_product_in_the_gas_eV": {"r²SCAN+rVV10": 1.79, "rev-vdW-DF2": 1.79, "optB88-vdW": 1.95, "HSE06-D3(BJ)": 1.77, "ωB97M-V": 1.85, "spread": "0.18 eV (10%)"}, "vibrations": "calculated", "log10_rate_per_molecule_per_second": {"r²SCAN+rVV10": [1.5, 5.1, 7.4], "rev-vdW-DF2": [1.5, 5.1, 7.3], "optB88-vdW": [0.0, 3.9, 6.4], "HSE06-D3(BJ)": [1.7, 5.3, 7.5], "ωB97M-V": [0.9, 4.7, 7.0], "spread": [1.7, 1.4, 1.1]}, "notes_on_the_results": {"doubts": ["Its saddle is very loose, or another motion's."]}}, "loss_by_H₂": {"equation": "C₂H₂N₃* + H₂ → triazole + H*", "reaction_energy_with_the_by_product_in_the_gas_eV": {"r²SCAN+rVV10": 2.83, "rev-vdW-DF2": 2.54, "optB88-vdW": 2.73, "HSE06-D3(BJ)": 2.77, "ωB97M-V": 2.83, "spread": "0.29 eV (10%)"}, "vibrations": "calculated", "log10_rate_per_molecule_per_second": {"r²SCAN+rVV10": [-22.0, -16.2, -12.6], "rev-vdW-DF2": [-21.1, -15.6, -12.1], "optB88-vdW": [-21.8, -16.1, -12.5], "HSE06-D3(BJ)": [-22.1, -16.3, -12.7], "ωB97M-V": [-23.5, -17.4, -13.5], "spread": [2.4, 1.8, 1.4]}}, "notes_on_the_results": {"doubts": ["The layer that we call full hides 54% of the face, not counting the face's own groups, and has an opening 5.4 Å wide. Molecules in another form might fill that.", "A proton moved as the first molecule relaxed, so that its energy is that of C₂H₃N₃, and not quite its equation's.", "Its first molecule's energy is -0.58 eV in r²SCAN+rVV10, where the separate calculation of its reactions on the clean face gave +0.06, at another site or in another pose or cell."]}}}, "precursor_on_a_full_layer": {"TiN(100)": {"cell": "1.78 nm², with 230 atoms in the slab and its layer, 2×2 k-points and a cutoff of 510 eV", "whole_molecule": {"held_by": "bonding of its Mo to an inhibitor's N", "shortest_distances_Å": {"its Mo to an inhibitor's N": 2.28}, "height_of_its_Mo_above_the_undisturbed_layer's_highest_heavy_atom_Å": 2.2, "bader_charge_of_the_bound_molecule_e": -0.05, "binding_energy_eV": {"r²SCAN+rVV10": -1.31, "rev-vdW-DF2": -1.23, "optB88-vdW": -1.44, "spread": "0.21 eV (16%)"}, "vibrations": "estimated", "desorption": {"log10_prefactor_per_second_at_400_C": 19.3, "log10_rate_constant_per_second": {"r²SCAN+rVV10": [7.4, 10.1, 11.7], "rev-vdW-DF2": [8.2, 10.7, 12.2], "optB88-vdW": [6.3, 9.2, 11.0], "spread": [1.9, 1.5, 1.2]}}}, "fastest_reaction_by_r²SCAN+rVV10_at_400_C": {"equation": "MoCl₅ → MoCl₄* + Cl*", "sort": "scission of its Mo–Cl bond", "lengths_at_its_top_Å": {"Mo–Cl, parting": 4.4}, "reaction_energy_eV": {"r²SCAN+rVV10": -1.4, "rev-vdW-DF2": -0.91, "optB88-vdW": -1.17, "spread": "0.49 eV (35%)"}, "vibrations": "from the clean face and estimated", "log10_prefactor_per_second_at_400_C": 13.2}}, "Al₂O₃": {"note": "These take the layer as given, though r²SCAN+rVV10 doesn't show it to stay at 250 or 400 or 550 °C.", "whole_molecule": {"held_by": "bonding of its Mo to an inhibitor's N", "shortest_distances_Å": {"its Mo to an inhibitor's N": 2.22}, "height_of_its_Mo_above_the_undisturbed_layer's_highest_heavy_atom_Å": 1.1, "bader_charge_of_the_bound_molecule_e": -0.16, "binding_energy_eV": {"r²SCAN+rVV10": -1.7, "rev-vdW-DF2": -1.53, "optB88-vdW": -1.75, "HSE06-D3(BJ)": -1.76, "spread": "0.23 eV (14%)"}, "vibrations": "estimated", "desorption": {"log10_prefactor_per_second_at_400_C": 17.8, "log10_rate_constant_per_second": {"r²SCAN+rVV10": [1.4, 5.1, 7.4], "rev-vdW-DF2": [3.1, 6.4, 8.5], "optB88-vdW": [0.9, 4.7, 7.1], "HSE06-D3(BJ)": [0.9, 4.7, 7.1], "spread": [2.2, 1.7, 1.4]}}}, "fastest_reaction_by_r²SCAN+rVV10_at_400_C": {"equation": "O–H* + MoCl₅ → O–MoCl₄* + HCl", "sort": "exchange of its Cl with the face's O–H", "lengths_at_its_top_Å": {"O–H, parting": 1.29, "H–Cl, forming": 1.49, "Mo–O, forming": 1.89}, "reaction_energy_with_the_by_product_in_the_gas_eV": {"r²SCAN+rVV10": -0.94, "rev-vdW-DF2": -0.77, "optB88-vdW": -1.0, "HSE06-D3(BJ)": -1.24, "spread": "0.47 eV (50%)"}, "desorption_barrier_of_the_by_product_eV": {"r²SCAN+rVV10": 0.37, "rev-vdW-DF2": 0.31, "optB88-vdW": 0.38, "HSE06-D3(BJ)": 0.34, "spread": "0.07 eV (19%)"}, "vibrations": "calculated and from the clean face and estimated", "log10_prefactor_per_second_at_400_C": 13.2}, "other_reactions": [{"equation": "[C₂H₂N₃]H* + MoCl₅ → [C₂H₂N₃]MoCl₄* + HCl, where the inhibitor's group is in square brackets", "r²SCAN+rVV10": {"reaction_energy_with_the_by_product_in_the_gas_eV": 0.91}, "notes_on_the_results": {"doubts": ["In DFT its products didn't keep the equation's bonds while they lay together on the surface, so only their energy apart is given."]}}]}}, "precursor_on_a_layer_with_one_molecule_missing": {"TiN(100)": {"cell": "1.78 nm², with 223 atoms in the slab and its layer, 2×2 k-points and a cutoff of 510 eV", "not_searched": ["No further reaction was searched, since in the learned potential the precursor reacts freely with the face itself."], "whole_molecule": {"held_by": "bonding of its Mo to an inhibitor's N", "shortest_distances_Å": {"its Mo to an inhibitor's N": 2.25}, "height_of_its_Mo_above_the_undisturbed_layer's_highest_heavy_atom_Å": 1.9, "bader_charge_of_the_bound_molecule_e": -0.19, "binding_energy_eV": {"r²SCAN+rVV10": -1.52, "rev-vdW-DF2": -1.34, "optB88-vdW": -1.55, "spread": "0.21 eV (14%)"}, "vibrations": "estimated", "desorption": {"log10_prefactor_per_second_at_400_C": 19.3, "log10_rate_constant_per_second": {"r²SCAN+rVV10": [5.5, 8.6, 10.5], "rev-vdW-DF2": [7.1, 9.9, 11.6], "optB88-vdW": [5.1, 8.3, 10.3], "spread": [2.0, 1.6, 1.3]}}}, "other_reactions": [{"equation": "MoCl₅ → its products* (Mo–Cl parted)", "doubts": ["Some of these results are doubtful; see the notes after them."], "r²SCAN+rVV10": {"reaction_energy_eV": -2.84}, "notes_on_the_results": {"doubts": ["No barrier was found.", "That nothing hinders its way from the gas is the learned potential's finding alone."]}}]}}, "comparison": {"about": "These are calculated steps on ideal slabs, and no forecast of whether or where a film grows, even where the methods agree. A rule that we built on such steps called 22 of 50 published cases of selective deposition rightly (44%), where always saying “no selectivity” gets 25. What follows comes from the same states as the rates above. The precursor's uptake is how often an empty site gains it for at least a second. Where the bound molecule stays that long, every collision is assumed to count, less any that a calculated saddle before that state turns back. Otherwise it's the collisions times the chance of its likeliest reaction that leaves its central atom there. It has a range where a product can fall back or carry that atom off, or where the whole molecule, if it ignored its neighbours, would fill most sites but leaves within a second, as the further step that uses that state up takes a second or no time. Where r²SCAN+rVV10 has a by-product leave within that second, its calculated exit is the further step, and gives no range. By our own criterion the inhibitor stays where a lone molecule takes the layer's form within 100 s at 100 Pa, and then can't return to the gas within a second. A form that loses an H to a metal, or an acidic one to a bare metallic nitride's N or a metal's adsorbed O (whose hop to the metal is assumed), stays instead unless it's over 0.2 eV uphill in free energy, with that H adsorbed or gone as H₂ at 0.1 Pa, and always where we lack the H's energy. The layer is then taken to be complete, unless heat removes one of its molecules, or takes one over the top of a scission on a metal (other than a β hydrogen's), within a second, which may only thin it, and the precursor then has no rate. Nor has it where a form that wouldn't last crosses such a top, or loses one of two fragments other than H, sooner than it returns to the gas. Otherwise, where no form stays the surface is taken to be clean, though a few molecules may still break there, and where only another form does, whose layer wasn't calculated, the precursor has no rate. A layer is full by our own cut-off on what a further molecule gains, and a missing molecule's site is as it was before the inhibitor came. Further bonds, cross-links and reactions of a molecule's leftover ligands are left out, and only a few sorts of loss were searched. A form that has given off a by-product is assumed not to return, though on a hydroxylated oxide it might, by taking a neighbouring OH's proton.", "the_inhibitor's_fate": {"TiN(100)": {"note": "These leave out its decomposition, which has no calculated rate.", "r²SCAN+rVV10": ["stays unless it decomposes", "stays unless it decomposes", "stays unless it decomposes"], "rev-vdW-DF2": ["stays unless it decomposes", "stays unless it decomposes", "stays unless it decomposes"], "optB88-vdW": ["stays unless it decomposes", "stays unless it decomposes", "stays unless it decomposes"]}, "Al₂O₃": {"r²SCAN+rVV10": ["thins or decomposes", "thins or decomposes", "thins or decomposes"], "rev-vdW-DF2": ["thins or decomposes", "thins or decomposes", "thins or decomposes"], "HSE06-D3(BJ)": ["thins or decomposes", "thins or decomposes", "thins or decomposes"], "ωB97M-V": ["thins or decomposes", "thins or decomposes", "thins or decomposes"]}}, "log10_of_the_precursor's_uptake_on_TiN(100)_over_that_on_Al₂O₃": {"without the inhibitor": {"r²SCAN+rVV10": [0.0, 0.0, 0.0], "rev-vdW-DF2": [0.0, 0.0, 0.0], "optB88-vdW": [0.0, 0.0, 0.0], "spread": [0.0, 0.0, 0.0]}}, "at_400_C": {"the inhibitor": "By r²SCAN+rVV10, on TiN(100) the inhibitor stays unless it decomposes, and on Al₂O₃ it thins or decomposes. On TiN(100) the layer's form lasts only if the H that it loses is carried off. On TiN(100) no rate is given for the layer's loss by heat. On Al₂O₃ heat removes a better-held molecule of the layer in very roughly 10^-5 s (triazole* → triazole, +1.8 eV). What that leaves can differ from the calculated gap.", "without the inhibitor": "By r²SCAN+rVV10, on TiN(100) the precursor binds by 6.6 eV and stays, and is assumed to be taken up at every collision, which is an upper limit, as any barrier on its way in is left out. On Al₂O₃ the precursor is taken up by reacting (O–H* + MoCl₅ → O–MoCl₄* + HCl), at about 10^4 s⁻¹. On Al₂O₃ part of that reaction's way has no calculated top, so the rate may be too high. Its calculated uptake is within tenfold on the two by all 3 methods. It's over 1 s⁻¹ on both by all 3 methods."}}, "run_times": {"about": "Measured hours of all the calculations that this pair draws on, most of which other records share. A card is a GPU.", "programs": ["dft", "dft", "PET-MAD-S 1.6.0", "simple-dftd3 1.7"], "r²SCAN+rVV10": {"core_hours": 1384.58}, "rev-vdW-DF2": {"core_hours": 129.04}, "optB88-vdW": {"core_hours": 188.38}, "HSE06-D3(BJ)": {"core_hours": 62.55, "card_hours": 0.12}, "ωB97M-V": {"core_hours": 48.05, "card_hours": 0.1}, "searches, and other runs": {"core_hours": 708.05, "card_hours": 0.33}}}